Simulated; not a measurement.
{"case": "B in place of Ge or Si at the interface of NiSi₀.₅Ge₀.₅(010) on Si₀.₅Ge₀.₅(001)", "method": "The results below are calculated by density functional theory, and not measured. Each follows the name of its functional. The learned potential PET-MAD relaxed 327 starting structures. From its lowest and displacements of the best, r²SCAN in our DFT code (PAW, 500 eV, Gaussian smearing of 0.1 eV) relaxed 31 to 0.02 eV/Å on a shifted 3×3 k-mesh, and gave the listed sites' values on 5×5. The slab has a dipole correction. Its two ends are held, at the distance that PET-MAD's relaxation or else the clean cell gave, unless r²SCAN's stress across it was over 0.3 GPa and so reset that. HSE06, also in our DFT code, ran on the whole cell at r²SCAN's structures. Its value is its difference from r²SCAN on 3×3, added to r²SCAN's. Taking that on 2×2 instead moves the energies and shifts that are given by up to 0.08 eV. For 4 of HSE06's sites our DFT code warned that a state with a gap or unpaired electrons might lie lower, which wasn't pursued. Band edges are the bulk crystal's in the same functional, placed in the cell by the potential at its atoms. For the lower density, only each region's lowest site, and any undistorted rival of a distorted one, were relaxed again by r²SCAN in a wider cell, with spin where they had it and values on 3×3. The meshes leave a change of under about 0.03 eV between the densities unresolved. A site has spin only where a moment is given. Nothing has spin–orbit coupling.", "check_against_measurements": "This method failed its check against measurements: r²SCAN missed 14 segregation and partition energies at silicides and germanides by 0.46 eV (root mean square), against 0.28 eV for guessing zero, though nearly all of those rest on one study each and about half weren't at equilibrium. Its shifts at the lowest site missed 22 measured changes in the effective barrier, mostly at unknown densities of dopant, by 0.26 eV, against 0.29 eV for guessing no change, and had the right sign for only 11 of the 15 that were 0.1 eV or more. No measurement tested the segregation energy from the semiconductor's interior, which site is lowest, the barriers themselves, or any value in HSE06 or at the lower density.", "numerical_checks": "In 24 cases at contacts, r²SCAN single points in VASP came within 0.08 eV of our DFT code's for one segregation energy each and any shift, and a finer k-mesh moved those by up to 0.04 eV. A longer search found no lower site for that energy but for a form of Se in Si that only a dense sheet can take. A slab thinner by a fifth moved four dopants' energies at one contact by up to 0.07 eV from the semiconductor's interior and 0.13 eV from the metal's.", "limits": "This is one ordered interface at 0 K, with one dopant atom in each cell. It has no steps, dislocations, vacancies, clusters or second phases, which can dominate a real sample, and nothing tests whether so much of the dopant would dissolve.", "interface": "Calculated figures here are r²SCAN's, unless another method is named. NiSi₀.₅Ge₀.₅ (MnP type, with a = 5.21, b = 3.38 and c = 5.72 Å before straining) is laid with its (010) face on Si₀.₅Ge₀.₅(001), and its [1 0 0] direction along the semiconductor's [1 0 0]. The semiconductor has r²SCAN's own lattice, and the contact is strained to fit it, by +6.4% along that direction and −3.0% across it. This orientation was picked because it fits a small cell, and needn't be the one in which a real film grows. The SiGe is an ordered stand-in for the random alloy, in which every atom has two Si and two Ge neighbours. The contact's Si and Ge are ordered too. The Si₀.₅Ge₀.₅ ends in a plane of 2 Ge and 2 Si. The next plane has 2 Si, and the one over it 4 Ni, 2 Si and 2 Ge. At the interface, 2 Si lie off the contact's own sites, and are counted with it. The bonds from the semiconductor to the contact, up to 1.2 times the sum of the covalent radii, are 4 Si–Ni of 2.39 to 2.43 Å, 2 Ge–Si of 2.46 Å, 2 Ge–Ni of 2.46 Å and 2 Si–Si of 2.36 to 2.37 Å. The slab has 29 Å of the semiconductor under 16 Å of the contact. The contact's far face is held on the strained crystal's sites, and is bare. Hydrogen closes every bond of the semiconductor's far face. The learned potential PET-MAD searched over where each crystal ends and how the two lie, with single atoms of Ni and Si added or removed, and r²SCAN relaxed 10 of its lowest structures. The lowest of those was taken. Short anneals with that potential then found no lower arrangement of the same atoms. The search may have missed a lower structure, and kept only abrupt ones, so any mixing or further reaction of the two crystals is left out. The structure wasn't compared with a measured one.", "definitions": "The segregation energy is that of the cell with B on the lowest site found at the interface, less that with it on the lowest found in one side's interior, both in place of Ge or Si. It is negative where the dopant prefers the interface, which reaches from about 3.8 Å under the boundary to 4.1 Å over it. The boundary is the height at which Si₀.₅Ge₀.₅, below, meets NiSi₀.₅Ge₀.₅. The energies in sites count from that lowest site at the interface. Every cell is neutral and has one dopant, so in an interior too the dopants form a sheet. Its carriers can pass to the other side, 1 to 2 nm away, so that reference isn't a bulk crystal's at a set Fermi level. The shift is the doped cell's barrier for electrons less the clean cell's, from the electrostatic potential at the deep atoms of each side, so that it includes any band bending in the first 1 to 2 nm. The barrier for holes changes by as much the other way. A barrier lies between the Fermi level and a band edge of bulk Si₀.₅Ge₀.₅, and is negative where the Fermi level is in that band. B was also tried in place of Ni or as an interstitial, with DFT only where the potential put that near the lowest. Sites that replace different atoms are compared at the chemical potentials that the crystals Si, Ge and Ni₂SiGe set.", "warnings": ["Some of these results are doubtful; see the notes after them."], "dopant_density_in_1e14_per_cm2": 1.62, "segregation_energy_eV": {"from the interior of Si₀.₅Ge₀.₅": {"r2SCAN": -0.92, "HSE06": -1.04}, "from the interior of NiSi₀.₅Ge₀.₅": {"r2SCAN": -0.9, "HSE06": -1.02}}, "electron_barrier_shift_eV": {"r2SCAN": 0.06, "HSE06": 0.09}, "lowest_site_at_the_interface": {"relaxed_in": "r2SCAN", "place": "the first atomic layer of NiSi₀.₅Ge₀.₅", "sort": "in place of Si", "height_over_the_boundary_A": 0.7, "neighbours": "2 Ge at 2.05 to 2.29 Å, 2 Si at 2.07 to 2.10 Å and 1 Ni at 2.13 Å", "replaces_atom": 129}, "partition_energy_eV": {"inside NiSi₀.₅Ge₀.₅ less inside Si₀.₅Ge₀.₅": {"r2SCAN": -0.01, "HSE06": -0.02}}, "barriers_eV": {"r2SCAN": {"clean": {"for electrons": 0.54, "for holes": 0.06}, "doped": {"for electrons": 0.6, "for holes": 0.0}}, "HSE06": {"clean": {"for electrons": 0.73, "for holes": 0.19}, "doped": {"for electrons": 0.82, "for holes": 0.1}}}, "at_a_lower_density_in_r2SCAN": {"dopant_density_in_1e14_per_cm2": 0.81, "segregation_energy_eV": {"from the interior of Si₀.₅Ge₀.₅": -0.84, "from the interior of NiSi₀.₅Ge₀.₅": -0.96}, "electron_barrier_shift_eV": 0.03, "neighbours_at_the_interface": "2 Ge at 2.05 to 2.28 Å, 2 Si at 2.07 to 2.09 Å and 1 Ni at 2.14 Å"}, "sites": [{"relaxed_in": "r2SCAN", "place": "the interior of Si₀.₅Ge₀.₅", "sort": "in place of Si", "height_over_the_boundary_A": -15.7, "neighbours": "2 Si at 2.09 to 2.10 Å and 2 Ge at 2.15 Å", "replaces_atom": 44, "counts_as_the_interface": false, "energy_eV": {"r2SCAN": 0.92, "HSE06": 1.04}, "raises_the_upper_ends_levels_against_the_lowers_by_eV": {"r2SCAN": -0.26}}, {"relaxed_in": "r2SCAN", "place": "the interior of Si₀.₅Ge₀.₅", "sort": "in place of Ge", "height_over_the_boundary_A": -15.7, "neighbours": "2 Si at 2.09 Å and 2 Ge at 2.16 Å", "replaces_atom": 46, "counts_as_the_interface": false, "energy_eV": {"r2SCAN": 0.94}, "raises_the_upper_ends_levels_against_the_lowers_by_eV": {"r2SCAN": -0.27}}, {"relaxed_in": "r2SCAN", "place": "the seventh atomic layer of Si₀.₅Ge₀.₅", "sort": "in place of Ge", "height_over_the_boundary_A": -8.7, "neighbours": "2 Si at 2.09 to 2.10 Å and 2 Ge at 2.16 to 2.17 Å", "replaces_atom": 56, "counts_as_the_interface": false, "energy_eV": {"r2SCAN": 0.9}, "raises_the_upper_ends_levels_against_the_lowers_by_eV": {"r2SCAN": -0.16}}, {"relaxed_in": "r2SCAN", "place": "the third atomic layer of Si₀.₅Ge₀.₅", "sort": "in place of Si", "height_over_the_boundary_A": -3.2, "neighbours": "2 Si at 2.06 to 2.07 Å and 2 Ge at 2.15 to 2.19 Å", "replaces_atom": 79, "counts_as_the_interface": true, "energy_eV": {"r2SCAN": 0.66, "HSE06": 0.66}, "electron_barrier_shift_eV": {"r2SCAN": 0.15, "HSE06": 0.28}}, {"relaxed_in": "r2SCAN", "place": "the first atomic layer of Si₀.₅Ge₀.₅", "sort": "in place of Si", "height_over_the_boundary_A": -0.5, "neighbours": "2 Si at 1.98 to 2.04 Å, 1 Ge at 2.15 Å and 1 Ni at 2.26 Å", "replaces_atom": 94, "moved_off_that_site_A": 0.5, "counts_as_the_interface": true, "energy_eV": {"r2SCAN": 0.92}, "electron_barrier_shift_eV": {"r2SCAN": 0.09}}, {"relaxed_in": "r2SCAN", "place": "the first atomic layer of NiSi₀.₅Ge₀.₅", "sort": "in place of Si", "height_over_the_boundary_A": 0.7, "neighbours": "2 Ge at 2.05 to 2.29 Å, 2 Si at 2.07 to 2.10 Å and 1 Ni at 2.13 Å", "replaces_atom": 129, "counts_as_the_interface": true, "energy_eV": {"r2SCAN": 0.0, "HSE06": 0.0}, "electron_barrier_shift_eV": {"r2SCAN": 0.06, "HSE06": 0.09}}, {"relaxed_in": "r2SCAN", "place": "the second atomic layer of NiSi₀.₅Ge₀.₅", "sort": "in place of Ge", "height_over_the_boundary_A": 2.0, "neighbours": "1 Si at 2.03 Å and 4 Ni at 2.05 to 2.20 Å", "replaces_atom": 103, "counts_as_the_interface": true, "energy_eV": {"r2SCAN": 0.24}, "electron_barrier_shift_eV": {"r2SCAN": 0.04}}, {"relaxed_in": "r2SCAN", "place": "the second atomic layer of NiSi₀.₅Ge₀.₅", "sort": "in place of Si", "height_over_the_boundary_A": 2.2, "neighbours": "4 Ni at 2.07 to 2.13 Å and 2 Si at 2.16 to 2.28 Å", "replaces_atom": 100, "counts_as_the_interface": true, "energy_eV": {"r2SCAN": 0.46}, "electron_barrier_shift_eV": {"r2SCAN": 0.05}}, {"relaxed_in": "r2SCAN", "place": "the interior of NiSi₀.₅Ge₀.₅", "sort": "in place of Ge", "height_over_the_boundary_A": 8.2, "neighbours": "6 Ni at 2.08 to 2.38 Å", "replaces_atom": 138, "counts_as_the_interface": false, "energy_eV": {"r2SCAN": 0.94}}, {"relaxed_in": "r2SCAN", "place": "the interior of NiSi₀.₅Ge₀.₅", "sort": "in place of Ge", "height_over_the_boundary_A": 9.9, "neighbours": "6 Ni at 2.07 to 2.38 Å", "replaces_atom": 136, "counts_as_the_interface": false, "energy_eV": {"r2SCAN": 0.9, "HSE06": 1.02}}], "change_in_an_electrons_potential_energy": {"about": "In r²SCAN, with the dopant on that lowest site: the median over the other atoms in slices of 4 Å, against the deep atoms of Si₀.₅Ge₀.₅.", "height_over_the_boundary_A": [-29, -25, -22, -19, -14, -10, -6, -2, 2, 6, 10, 14, 16], "eV": [0.0, 0.0, 0.0, 0.0, 0.0, 0.0, 0.01, 0.05, -0.04, -0.05, -0.06, -0.06, -0.06]}, "structures": {"about": "Cartesian positions in Å, both relaxed in r²SCAN. The doped one has the lowest site at the interface, and began from PET-MAD's relaxed structure. Atoms count from 1.", "cell": [[5.5488, 5.5488, 0.0], [-5.5488, 5.5488, 0.0], [0.0, 0.0, 60.2938]], "boundary_z": 37.36, "held_atoms": [1, 2, 3, 5, 17, 18, 19, 21, 33, 34, 35, 36, 37, 38, 39, 40, 147, 148, 149, 150, 151, 152, 153, 154, 171, 172, 173, 174, 175, 176, 177, 178], "clean": ["Si -1.590 3.885 7.855", "Ge 1.138 6.714 7.809", "Si -0.009 8.303 9.163", "Si -1.347 6.919 10.535", "Ge -2.717 5.565 9.111", "Ge -4.166 4.169 10.511", "Si -0.037 11.057 11.913", "Si -1.368 9.674 13.301", "Ge -2.756 8.297 11.906", "Ge 1.344 1.359 13.294", "Si -0.036 2.744 14.689", "Si 4.181 6.907 16.076", "Ge 2.797 5.523 14.682", "Ge 1.349 4.136 16.073", "Si -0.036 5.521 17.464", "Ge -2.752 2.748 17.463", "Si -1.590 9.435 7.854", "Ge 1.139 1.164 7.810", "Si -0.009 2.753 9.164", "Si -1.348 1.370 10.536", "Ge 2.831 5.565 9.110", "Ge 1.383 4.169 10.510", "Si -0.037 5.508 11.912", "Si -1.368 4.126 13.301", "Ge 2.793 8.297 11.907", "Ge 1.344 6.908 13.294", "Si -0.036 8.292 14.689", "Si -1.368 6.907 16.076", "Ge -2.752 5.523 14.682", "Ge 1.349 9.684 16.073", "Si 5.512 5.521 17.464", "Ge -2.752 8.297 17.463", "H -2.657 2.882 7.624", "H -1.137 4.275 6.495", "H 0.102 5.608 7.579", "H 1.543 7.179 6.412", "H -2.655 8.431 7.624", "H -1.137 9.824 6.493", "H -5.445 5.607 7.578", "H 1.546 1.631 6.413", "Si -1.367 4.136 18.853", "Ge 1.347 6.911 18.852", "Si -0.037 8.299 20.242", "Si -1.368 6.912 21.629", "Ge -2.753 5.524 20.241", "Ge 1.348 9.687 21.631", "Si 5.511 5.527 23.019", "Si -1.368 9.689 24.408", "Ge -2.752 8.299 23.020", "Ge 1.347 1.365 24.409", "Si -0.036 2.755 25.797", "Si -1.370 1.367 27.179", "Ge 2.793 5.524 25.797", "Ge 1.348 4.139 27.194", "Si -0.043 5.535 28.571", "Ge -2.749 2.747 28.579", "Si -1.367 9.684 18.853", "Ge 1.347 1.362 18.852", "Si -0.037 2.750 20.242", "Si -1.368 1.363 21.629", "Ge 2.796 5.524 20.241", "Ge 1.348 4.138 21.631", "Si -0.038 5.527 23.019", "Si -1.368 4.140 24.408", "Ge -2.752 2.750 23.020", "Ge 1.347 6.914 24.409", "Si -0.036 8.304 25.797", "Si -1.370 6.916 27.179", "Ge -2.756 5.525 25.797", "Ge 1.348 9.688 27.194", "Si 5.505 5.535 28.571", "Ge -2.749 8.296 28.579", "Si -1.367 4.146 29.961", "Ge 1.342 6.914 29.967", "Si -0.027 8.324 31.353", "Si -1.376 6.922 32.689", "Ge -2.772 5.510 31.353", "Ge 1.355 9.680 32.797", "Si 5.473 5.579 34.106", "Si -1.346 9.719 35.506", "Ge -2.712 8.254 34.162", "Ge 1.330 1.344 35.553", "Ge 2.514 5.207 36.939", "Si -1.367 9.695 29.961", "Ge 1.342 1.365 29.967", "Si -0.027 2.775 31.354", "Si -1.376 1.373 32.690", "Ge 2.777 5.510 31.353", "Ge 1.355 4.131 32.797", "Si -0.076 5.579 34.106", "Si -1.345 4.170 35.506", "Ge -2.712 2.705 34.162", "Ge 1.329 6.893 35.553", "Si 0.126 8.510 36.950", "Ge -3.035 5.207 36.939", "Ni 1.538 3.788 38.689", "Ni -1.284 6.700 40.695", "Ni 1.530 6.017 40.665", "Ni -1.062 8.659 39.070", "Si -2.990 7.413 39.230", "Ge 3.211 4.427 40.534", "Si 0.555 8.156 40.624", "Ge -0.123 5.308 39.091", "Ni 1.555 3.832 42.319", "Ni -1.299 6.717 43.904", "Ni 1.560 6.010 43.958", "Ni -1.167 8.699 42.245", "Si -2.988 7.287 42.316", "Ge 3.292 4.428 43.939", "Si 0.515 8.112 43.940", "Ge -0.180 5.383 42.304", "Ni 1.538 9.337 38.689", "Ni 4.265 6.700 40.695", "Ni -4.019 6.016 40.665", "Ni -1.062 3.110 39.070", "Si 2.559 7.413 39.230", "Ge -2.337 4.427 40.534", "Si 0.555 2.607 40.624", "Ge -0.123 10.857 39.092", "Ni 1.555 9.380 42.319", "Ni 4.250 6.717 43.904", "Ni -3.989 6.010 43.958", "Ni -1.167 3.150 42.245", "Si 2.561 7.287 42.317", "Ge -2.257 4.428 43.939", "Si 0.515 2.564 43.940", "Ge 5.369 5.383 42.304", "Si 0.126 2.961 36.950", "Si -1.284 6.764 37.699", "Si 4.265 6.764 37.699", "Ni 1.523 3.834 45.580", "Ni -1.302 6.710 47.252", "Ni 1.559 6.010 47.202", "Ni -1.153 8.676 45.592", "Si -2.967 7.288 45.583", "Ge 3.282 4.439 47.228", "Si 0.526 8.109 47.226", "Ge -0.205 5.415 45.582", "Ni 1.542 3.829 48.861", "Ni -1.299 6.710 50.478", "Ni 1.558 6.006 50.496", "Ni -1.157 8.685 48.873", "Si -2.993 7.278 48.860", "Ge 3.280 4.440 50.534", "Si 0.532 8.105 50.523", "Ge -0.179 5.393 48.862", "Ni 1.543 3.827 52.151", "Ni -1.289 6.707 53.794", "Ni 1.575 6.005 53.794", "Ni -1.142 8.674 52.151", "Si -2.969 7.275 52.151", "Ge 3.293 4.431 53.794", "Si 0.537 8.106 53.794", "Ge -0.176 5.402 52.151", "Ni 1.523 9.382 45.580", "Ni 4.247 6.710 47.252", "Ni -3.990 6.010 47.202", "Ni -1.153 3.127 45.592", "Si 2.582 7.288 45.583", "Ge -2.267 4.439 47.228", "Si 0.526 2.560 47.226", "Ge 5.344 5.415 45.582", "Ni 1.542 9.377 48.861", "Ni 4.250 6.710 50.478", "Ni -3.991 6.006 50.496", "Ni -1.157 3.136 48.873", "Si 2.555 7.278 48.860", "Ge -2.269 4.440 50.534", "Si 0.532 2.556 50.523", "Ge 5.370 5.393 48.862", "Ni 1.543 9.376 52.151", "Ni 4.260 6.707 53.794", "Ni -3.974 6.005 53.794", "Ni -1.142 3.126 52.151", "Si 2.580 7.275 52.151", "Ge -2.255 4.431 53.794", "Si 0.537 2.557 53.794", "Ge 5.373 5.402 52.151"], "doped": ["Si -1.590 3.885 8.008", "Ge 1.138 6.714 7.963", "Si -0.009 8.303 9.317", "Si -1.347 6.919 10.687", "Ge -2.717 5.565 9.265", "Ge -4.166 4.169 10.662", "Si -0.037 11.056 12.063", "Si -1.368 9.673 13.449", "Ge -2.756 8.296 12.056", "Ge 1.344 1.358 13.442", "Si -0.037 2.742 14.836", "Si 4.180 6.905 16.220", "Ge 2.797 5.521 14.829", "Ge 1.349 4.133 16.218", "Si -0.037 5.519 17.607", "Ge -2.752 2.746 17.606", "Si -1.590 9.435 8.007", "Ge 1.139 1.164 7.963", "Si -0.009 2.753 9.317", "Si -1.347 1.369 10.687", "Ge 2.831 5.565 9.263", "Ge 1.383 4.169 10.661", "Si -0.037 5.507 12.062", "Si -1.368 4.124 13.449", "Ge 2.793 8.296 12.056", "Ge 1.344 6.906 13.442", "Si -0.037 8.290 14.836", "Si -1.369 6.905 16.221", "Ge -2.752 5.521 14.828", "Ge 1.349 9.682 16.218", "Si 5.512 5.519 17.606", "Ge -2.753 8.295 17.607", "H -2.657 2.882 7.777", "H -1.137 4.275 6.649", "H 0.102 5.608 7.732", "H 1.543 7.179 6.565", "H -2.655 8.431 7.777", "H -1.137 9.824 6.647", "H -5.445 5.607 7.732", "H 1.546 1.631 6.567", "Si -1.368 4.132 18.994", "Ge 1.348 6.909 18.993", "Si -0.036 8.296 20.381", "Si -1.369 6.909 21.766", "Ge -2.753 5.521 20.380", "Ge 1.348 9.684 21.770", "Si 5.512 5.523 23.158", "Si -1.369 9.683 24.544", "Ge -2.752 8.296 23.155", "Ge 1.349 1.362 24.544", "Si -0.034 2.754 25.929", "Si -1.370 1.364 27.304", "Ge 2.792 5.520 25.929", "Ge 1.348 4.136 27.328", "Si -0.039 5.527 28.713", "Ge -2.749 2.742 28.702", "Si -1.368 9.682 18.994", "Ge 1.347 1.359 18.993", "Si -0.037 2.746 20.382", "Si -1.368 1.360 21.770", "Ge 2.797 5.522 20.381", "Ge 1.348 4.135 21.768", "Si -0.038 5.524 23.153", "Si -1.367 4.139 24.543", "Ge -2.753 2.748 23.159", "Ge 1.345 6.910 24.544", "Si -0.038 8.298 25.933", "Si -1.369 6.913 27.323", "Ge -2.752 5.524 25.934", "Ge 1.349 9.684 27.320", "Si 5.507 5.533 28.693", "Ge -2.751 8.298 28.718", "Si -1.371 4.130 30.092", "Ge 1.353 6.912 30.099", "Si -0.022 8.327 31.470", "Si -1.376 6.923 32.791", "Ge -2.774 5.502 31.472", "Ge 1.354 9.678 32.921", "Si 5.489 5.543 34.280", "Si -1.346 9.636 35.633", "Ge -2.729 8.246 34.250", "Ge 1.377 1.327 35.687", "Ge 2.516 5.191 37.010", "Si -1.362 9.704 30.090", "Ge 1.336 1.358 30.094", "Si -0.038 2.753 31.488", "Si -1.369 1.368 32.876", "Ge 2.796 5.522 31.494", "Ge 1.355 4.124 32.890", "Si -0.062 5.580 34.187", "Si -1.332 4.224 35.618", "Ge -2.721 2.738 34.319", "Ge 1.325 6.873 35.653", "Si -0.067 8.235 37.080", "Ge -2.834 5.381 37.163", "Ni 1.477 3.819 38.759", "Ni -1.289 6.704 40.701", "Ni 1.506 5.978 40.659", "Ni -1.027 8.641 39.139", "Si -2.953 7.405 39.137", "Ge 3.222 4.424 40.540", "Si 0.580 8.136 40.670", "Ge -0.203 5.384 39.007", "Ni 1.551 3.834 42.316", "Ni -1.307 6.712 43.923", "Ni 1.561 6.005 43.946", "Ni -1.160 8.703 42.259", "Si -2.980 7.297 42.310", "Ge 3.297 4.431 43.937", "Si 0.505 8.095 43.945", "Ge -0.194 5.384 42.299", "Ni 1.603 9.318 38.766", "Ni 4.294 6.696 40.662", "Ni -4.007 6.044 40.660", "Ni -1.106 3.137 39.073", "Si 2.554 7.364 39.241", "Ge -2.330 4.441 40.580", "Si 0.554 2.616 40.614", "Ge -0.077 10.812 39.072", "Ni 1.558 9.372 42.352", "Ni 4.251 6.716 43.918", "Ni -3.983 6.013 43.946", "Ni -1.165 3.139 42.250", "Si 2.578 7.264 42.297", "Ge -2.243 4.430 43.939", "Si 0.516 2.562 43.937", "Ge 5.376 5.396 42.297", "Si 0.139 2.977 37.004", "B -1.294 6.834 38.043", "Si 4.289 6.755 37.745", "Ni 1.529 3.835 45.572", "Ni -1.296 6.709 47.247", "Ni 1.558 6.012 47.214", "Ni -1.157 8.677 45.598", "Si -2.973 7.286 45.585", "Ge 3.278 4.441 47.227", "Si 0.533 8.117 47.219", "Ge -0.197 5.410 45.587", "Ni 1.543 3.828 48.869", "Ni -1.298 6.710 50.478", "Ni 1.559 6.006 50.493", "Ni -1.154 8.686 48.865", "Si -2.988 7.279 48.859", "Ge 3.285 4.439 50.532", "Si 0.529 8.105 50.524", "Ge -0.182 5.393 48.862", "Ni 1.543 3.827 52.151", "Ni -1.289 6.707 53.794", "Ni 1.575 6.005 53.794", "Ni -1.142 8.674 52.151", "Si -2.969 7.275 52.151", "Ge 3.293 4.431 53.794", "Si 0.537 8.106 53.794", "Ge -0.176 5.402 52.151", "Ni 1.526 9.381 45.551", "Ni 4.250 6.710 47.245", "Ni -3.989 6.010 47.206", "Ni -1.154 3.127 45.596", "Si 2.578 7.281 45.583", "Ge -2.274 4.436 47.224", "Si 0.531 2.563 47.224", "Ge 5.350 5.413 45.581", "Ni 1.542 9.379 48.870", "Ni 4.250 6.710 50.481", "Ni -3.988 6.006 50.496", "Ni -1.155 3.135 48.867", "Si 2.560 7.282 48.861", "Ge -2.264 4.439 50.533", "Si 0.530 2.554 50.525", "Ge 5.369 5.397 48.862", "Ni 1.543 9.376 52.151", "Ni 4.260 6.707 53.794", "Ni -3.974 6.005 53.794", "Ni -1.142 3.126 52.151", "Si 2.580 7.275 52.151", "Ge -2.255 4.431 53.794", "Si 0.537 2.557 53.794", "Ge 5.373 5.402 52.151"]}, "notes_on_the_results": {"warnings": ["In r²SCAN the Fermi level of the doped cell lies at or past a band edge of Si₀.₅Ge₀.₅. Carriers then limit the shift, which depends on the method's gap and the slab's thickness."]}, "run_times": ["r²SCAN relaxation in our DFT code, 33 runs (178 to 179 atoms): 378 to 1,050 s each on 16 vCPUs (AMD EPYC, Intel Xeon).", "search of the dopant's sites with the learned potential PET-MAD (178 atoms): 761 s on 16 vCPUs (Intel Xeon).", "r²SCAN single point in our DFT code, 24 runs (2 to 178 atoms): 5 to 666 s each on 16 vCPUs (AMD EPYC).", "r²SCAN single point in our DFT code, 8 runs (178 to 356 atoms): 241 to 755 s each on 32 vCPUs (AMD EPYC).", "HSE06 single point in our DFT code, 5 runs (178 atoms): 676 to 1,211 s each on 60 vCPUs (AMD EPYC, Intel Xeon).", "HSE06 single point in our DFT code, 5 runs (178 atoms): 235 to 266 s each on 32 vCPUs (AMD EPYC).", "HSE06 single point in our DFT code, 2 runs (2 atoms): 6 to 7 s each on 16 vCPUs (AMD EPYC).", "r²SCAN relaxation in our DFT code, 5 runs (356 atoms): 300 to 740 s each on 32 vCPUs (AMD EPYC).", "r²SCAN band edges of a bulk crystal in our DFT code, 2 runs (4 atoms): 8 to 9 s each on 16 vCPUs (AMD EPYC).", "HSE06 band edges of a bulk crystal in our DFT code (4 atoms): 20 s on 16 vCPUs (AMD EPYC)."]}